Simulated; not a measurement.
{"formula": "Y2O3", "space_group": "P-3m1", "property": "quasiparticle band gap", "method": {"name": "G₀W₀ from r²SCAN, without phonons or spin–orbit coupling, but for the values that name the coupling", "program": "dft", "known_error": "In our tests on 25 oxides such as SnO₂, CaO and LaAlO₃, G₀W₀ from r²SCAN missed 12 measured band gaps by 0.4 eV on average, either way, and lay 0.3 above 13 edges of absorption."}, "notes": ["For the gap with spin–orbit coupling, each band edge is moved as the coupling moves it in r²SCAN.", "Excitons absorb light below this gap: by some tens of meV in a covalent semiconductor, by up to several tenths of an eV in an oxide, and by 1 to 4 eV where molecular ions or separate groups, such as NO₂⁻ or VO₄³⁻, hold them.", "The DFT code gives the quasiparticle levels, and our own scripts extrapolate them in plane waves and k-points and interpolate them onto a denser mesh of k-points."], "caution": "The crystal's structure or ground state is in some doubt; see the notes after the results.", "structure": {"cell": {"a": 3.656, "c": 5.847}, "sites": [["Y", "2d", "1/3", "2/3", 0.2492], ["O", "1a", 0, 0, 0], ["O", "2d", "1/3", "2/3", 0.6467]], "relaxed_in": "r²SCAN", "starting_structure": "a calculated one from the Open Quantum Materials Database"}, "values": {"band_gap_eV": 6.33, "gap_type": "indirect", "valence_top_at": "Γ", "conduction_bottom_at": "K", "least_direct_gap_eV": 6.51, "least_direct_gap_at": "Γ", "numerical_error_eV": 0.07, "quasiparticle_weight_at_valence_top": 0.77, "quasiparticle_weight_at_conduction_bottom": 0.84, "gap_between_the_same_states_in_r²SCAN_eV": 4.69, "gap_between_the_same_states_with_bare_exchange_eV": 14.4, "band_gap_with_spin_orbit_eV": 6.33, "least_direct_gap_with_spin_orbit_eV": 6.51}, "measured": ["Measured on Y2O3 (cubic, Ia-3): band gap 5.6 eV.", "Measured on Y2O3 (Ia-3): band gap 5.6 eV (approximate value).", "Measured on Y2O3 (Ia-3): band gap 5.6 eV (approximate)."], "ground_state": {"method": "r²SCAN", "program": "dft", "energy_above_hull_meV_per_atom": 55, "band_gap_eV": 4.69, "magnetic_order": "none"}, "notes_on_the_results": {"notes": ["On 108 k-points, with the screening and the empty bands cut off at 100 eV, G₀W₀'s gap is an unconverged 5.89 eV. Extrapolating the mesh, from 36 and 108 points, changes that by 0.00 eV. Extrapolating the basis, by runs with harder PAW files and cutoffs of up to 400 eV on a coarser mesh, and by a remainder that is fitted to higher cutoffs in small cells, changes it by +0.44 eV. The numerical error is about ±0.07 eV, mostly from the basis.", "Spin–orbit coupling changes r²SCAN's gap by under 0.02 eV.", "The remaining notes are on the crystal's structure and ground state.", "The crystal lies 55 meV per atom above another structure of this formula, a measured one (COD 1513300) in space group Ia-3."]}, "run_times": {"this_property": ["G₀W₀@r²SCAN quasiparticle energies with their ground state, 6 runs (5 atoms): from 5 s (9 k-points, 174 bands, 100 eV screening cutoff) to 25 s (9 k-points, 1,249 bands, 400 eV screening cutoff) on 4 vCPUs (AMD EPYC), summing to 73 s.", "r²SCAN single point with band energies (5 atoms, 196 k-points, bands at 15 k-points): 4 s on 4 vCPUs (AMD EPYC).", "r²SCAN+SOC single point with band energies (5 atoms, 196 k-points, with a search for the band edges over many further k-points): 5 s on 16 vCPUs (AMD EPYC).", "Together these used 6.5 vCPU-minutes."]}}